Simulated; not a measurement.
{"subject": "Segregation of S to the coincidence interface of Ir(111) with N-terminated TiN(111)", "series": ["Guests at the coincidence interface of Ir(111) with N-terminated TiN(111), in which the guest changes", "S at the interfaces of Ir (fcc), in which the other material or the faces that meet changes"], "method": "Plane-wave PAW r²SCAN, at a cutoff of 570 eV, with no spin–orbit coupling, zero-point energy or entropy. The periodic cell has 184 sites and one guest for every 1.02 nm² of the interface, 10.9 Å from its images. Its size is fixed, and its second interface, whose atoms are held, is 12.8 Å away across the Ir. The learned potential PET-MAD proposed forms at the interface from 106 starts. r²SCAN relaxed 7 of those forms, mostly the likeliest to be lowest. The perfect crystal, in a cell of 108 sites, was searched likewise. The starts had the guest both on sites and in holes, and an atom that it replaces goes to the perfect crystal. A guest beside a vacancy wasn't tried, and a large one may lie lower there. Nor was it tried on the sites of the TiN or inside that, where it may lie lower. Relaxations ran to 0.015 eV/Å, looser than the program's default, on 4 k-points with a Gaussian smearing of 0.25 eV. Each energy is a single point on 25 k-points, at a smearing of 0.15 eV, with a search for lower electronic states, extrapolated to no smearing. In those the program solves a few k-points and interpolates to the rest, which isn't its default, and the search's trials take a coarser mesh. The other cells' meshes are about as dense. The other methods are such single points on r²SCAN's lowest structures, scaled to their own volume of Ir: PBEsol (480 eV, lengths × 0.9959) and RPBE (480 eV, lengths × 1.011). Neighbours are an element's atoms up to 1.25 times as far as its nearest. A segregation energy is a form's energy less that of the guest's lowest form in the perfect crystal, so a negative one means that the interface binds it. Whether the guest would dissolve or precipitate isn't tested.", "known_errors": "In our tests on 6 cases at interfaces, twice the area moved the lowest segregation energy by 0.04 eV on average (8% of the mean size, and at most 0.11 eV), and the change in the work of separation by 0.07 eV on average (8% of the mean size, and at most 0.18 eV). Harder searches on other potentials found a form over 0.05 eV lower, in the bulk or at the interface, in none of 20 random cases, and on the faces in 4 of 20. None of those tests had a compound wire or SiO2. ", "lab_check": "Too few measurements could be compared to pass or fail our segregation energies at interfaces. Against the only one, a loosely measured enthalpy at Al's interface with Al₂O₃, r²SCAN bound the guest too weakly, by 57% of the measured size.", "clean_interface": {"method": "r²SCAN", "surface_cells_of_wire_and_partner": [16, 13], "angle_between_their_shortest_lattice_vectors_deg": 13.9, "wire_strain_percent": 0, "partner_principal_strains_percent": [0.8, 0.8], "wire_thickness_A": 12.8, "partner_thickness_A": 8.9, "wire_atoms_in_a_full_layer": 16, "wire_atoms_added_at_the_interface": -3, "wires_outer_layers": [{"atoms": 13, "spacing_from_the_partners_first_layer_A": 1.87}], "pairs_across_the_interface": {"Ir-N": {"shortest_A": 1.98, "within_2.54_A": {"pairs_per_nm2": 12.7, "mean_A": 2.0}}, "Ir-Ti": {"shortest_A": 2.95, "within_3.61_A": {"pairs_per_nm2": 29.3, "mean_A": 3.27}}}, "work_of_separation_J_m2": 2.52, "parted_face": "The faces keep the interface's own arrangement or number of atoms, so they aren't both perfect.", "work_of_adhesion_against_a_perfect_face_J_m2": 1.86, "work_of_parting_one_layer_within_the_wire_J_m2": 4.74, "found_by": "learned potentials' searches over translations and the number of the wire's atoms, with the lowest forms relaxed in r²SCAN. The orientation and termination were chosen, and the interface was kept sharp."}, "doubts": ["Some of these results are doubtful; see the notes after them."], "in_the_perfect_crystal": [{"form": "in place of Ir", "r²SCAN": {"site_without_the_guest": {"neighbours": "12 Ir at a mean 2.72 Å", "Voronoi_volume_A3": 14.2}, "guest_off_that_site_A": 0.62, "guest_to_neighbours_A": {"Ir": [2.34, 2.34, 2.34, 2.35, 2.83, 2.83, 2.83, 2.83]}, "guest_Voronoi_volume_A3": 14.2, "largest_move_of_the_host_A": 0.05, "guest_Bader_charge_e": -0.19}}], "at_the_interface": [{"form": "off its site, 1.8 Å from the plane, with one Ir site (the roomiest) left empty 1.6 Å away", "such_places_per_nm2": 0.98, "r²SCAN": {"site_without_the_guest": {"neighbours": "10 Ir at a mean 2.68 Å", "Voronoi_volume_A3": 15.8}, "guest_off_that_site_A": 1.62, "guest_to_neighbours_A": {"Ir": [2.18, 2.29, 2.29, 2.32], "N": [2.93, 3.4]}, "guest_Voronoi_volume_A3": 17.3, "largest_move_of_the_host_A": 0.28, "guest_Bader_charge_e": -0.22, "segregation_energy_eV": -2.56}}, {"form": "interstitial, 1.4 Å from the plane", "such_places_per_nm2": 0.98, "r²SCAN": {"nearest_site_of_the_clean_cell_A": 2.23, "guest_to_neighbours_A": {"Ir": [2.35, 2.35, 2.46, 2.48, 2.49, 2.6], "N": [2.81, 2.98, 3.09]}, "guest_Voronoi_volume_A3": 14.4, "largest_move_of_the_host_A": 0.12, "guest_Bader_charge_e": -0.26, "segregation_energy_eV": -2.53}}, {"form": "in place of Ir, 0.9 Å from the plane", "such_places_per_nm2": 0.98, "r²SCAN": {"site_without_the_guest": {"neighbours": "1 N at a mean 2.04 Å and 6 Ir at a mean 2.70 Å", "Voronoi_volume_A3": 15.8}, "guest_off_that_site_A": 0.55, "guest_to_neighbours_A": {"Ir": [2.27, 2.33, 2.41, 2.65, 2.79], "N": [2.71, 3.06, 3.12]}, "guest_Voronoi_volume_A3": 16.6, "largest_move_of_the_host_A": 0.24, "guest_Bader_charge_e": -0.22, "segregation_energy_eV": -2.49}}, {"form": "interstitial, 1.3 Å from the plane", "such_places_per_nm2": 0.98, "r²SCAN": {"nearest_site_of_the_clean_cell_A": 2.23, "guest_to_neighbours_A": {"Ir": [2.31, 2.31, 2.35, 2.44, 2.52], "N": [2.7, 2.82, 3.23]}, "guest_Voronoi_volume_A3": 14.7, "largest_move_of_the_host_A": 0.15, "guest_Bader_charge_e": -0.23, "segregation_energy_eV": -2.31}}, {"form": "near a site of Ir, whose atom it has pushed into a hole, 1.3 Å from the plane", "such_places_per_nm2": 0.98, "r²SCAN": {"site_without_the_guest": {"neighbours": "1 N at a mean 2.00 Å and 7 Ir at a mean 2.72 Å", "Voronoi_volume_A3": 15.3}, "guest_off_that_site_A": 1.01, "guest_to_neighbours_A": {"Ir": [2.24, 2.27, 2.34, 2.38, 2.46], "N": [2.83, 2.85, 2.95]}, "guest_Voronoi_volume_A3": 14.5, "largest_move_of_the_host_but_for_the_pushed_atom_A": 0.18, "guest_Bader_charge_e": -0.24, "segregation_energy_eV": -2.26}}, {"form": "interstitial, 1.4 Å from the plane", "such_places_per_nm2": 0.98, "r²SCAN": {"nearest_site_of_the_clean_cell_A": 2.24, "guest_to_neighbours_A": {"Ir": [2.31, 2.31, 2.35, 2.54, 2.55, 2.67], "N": [2.78, 2.91, 3.22]}, "guest_Voronoi_volume_A3": 14.3, "largest_move_of_the_host_A": 0.13, "guest_Bader_charge_e": -0.23, "segregation_energy_eV": -2.25}}, {"form": "in place of Ir, 0.6 Å from the plane (the tightest site)", "such_places_per_nm2": 0.98, "r²SCAN": {"site_without_the_guest": {"neighbours": "1 N at a mean 1.98 Å and 9 Ir at a mean 2.73 Å", "Voronoi_volume_A3": 13.6}, "guest_off_that_site_A": 0.69, "guest_to_neighbours_A": {"N": [1.65]}, "guest_Voronoi_volume_A3": 13.6, "largest_move_of_the_host_A": 0.22, "guest_Bader_charge_e": 0.42, "segregation_energy_eV": -1.2}}], "lowest_form": {"segregation_energy_eV": {"r²SCAN": -2.56}, "agreement": "In r²SCAN the interface binds the guest."}, "cohesion": {"method": "The cell is parted between its two materials by 13 Å of vacuum, with a dipole correction, and relaxed. The change in the work of separation is the guest's energy on the faces less that in its lowest form at the interface (Rice and Wang's measure), so a positive one strengthens it and a negative one embrittles it. This is ideal brittle parting, with no plasticity, and it matters only as far as the guest gathers there. r²SCAN relaxed 8 forms on the faces, all but one from the potential. Some places that would also draw an added Ir atom out of the perfect crystal aren't counted for an added guest. The two materials stay joined at the cell's second interface.", "lab_check": "This sort missed its lab check, of the sign of a guest's effect on adhesion. With the guest in the lowest form that counted on either face, r²SCAN (in some cases r²SCAN+rVV10) had the right sign in 12 of 13 cases where it lowers a measured adhesion, and in 6 of 11 where it raises one (3 of 11 before we found values on oxides' faces unsound, and stopped counting them). With the guest kept on the wire's face those were 9 of 13 and 9 of 11. Most of the measurements are loose, and a bare face can be far more reactive than a real one.", "with_the_guest_on_the_face_of_the_wire": {"form": "added, 1.7 Å beyond the outermost plane of the face of Ir", "r²SCAN": {"guest_to_neighbours_A": {"Ir": [2.29, 2.29, 2.31]}, "largest_move_of_the_host_A": 0.12, "guest_Bader_charge_e": -0.28, "change_in_work_function_eV": -0.07, "segregation_energy_eV": -4.97}, "change_in_work_of_separation_eV_per_guest": {"r²SCAN": -2.41}, "at_this_coverage": {"r²SCAN": {"J_m2": -0.38, "percent_of_the_clean_work": -15.0}}, "agreement": "In r²SCAN it lowers the work of separation of the interface."}, "with_the_guest_on_the_face_of_the_other_material": {"form": "added, 1.2 Å beyond the outermost plane of the face of TiN", "r²SCAN": {"guest_to_neighbours_A": {"N": [1.69, 1.69]}, "largest_move_of_the_host_A": 0.31, "guest_Bader_charge_e": 1.06, "change_in_work_function_eV": -0.74, "segregation_energy_eV": -1.97}, "change_in_work_of_separation_eV_per_guest": {"r²SCAN": 0.59}, "at_this_coverage": {"r²SCAN": {"J_m2": 0.09, "percent_of_the_clean_work": 3.7}}, "agreement": "In r²SCAN it raises the work of this parting, which isn't the easiest."}}, "structure": {"about": "The lowest form at the interface, relaxed in r²SCAN, in Å, from the guest outwards. The interface is normal to z.", "cell": [[10.875, 0.0, 0.0], [-5.437, 9.418, 0.0], [0.025, 1.084, 21.751]], "atoms": "S 0.00 0.00 0.00; Ir -1.88 -0.88 0.69; Ir 1.82 -0.52 -1.30; Ir 0.37 1.87 -1.28; Ir 1.91 0.95 0.90; N -1.06 -0.50 2.69; Ir 0.37 -2.82 -1.30; Ir -2.31 2.02 -1.31; N 1.89 0.29 2.81; Ir 0.31 3.28 0.91; Ir 0.43 0.34 -3.50; N -0.15 2.46 2.72; Ti 0.18 0.76 3.63; Ir -2.30 -2.72 -1.25; Ir -3.55 -0.35 -1.28; Ir 3.43 -1.43 0.91; Ir -1.18 -3.53 0.91; Ir -3.51 1.30 0.87; Ir 1.60 -3.40 0.90; Ir 3.18 1.90 -1.27; N 1.13 -2.69 2.72; Ir -0.95 -1.98 -3.46; Ir -2.26 0.37 -3.48; Ti -0.54 -2.17 3.59; Ir 1.76 -2.00 -3.49; Ir 3.14 -2.81 -1.26; Ir -0.92 2.70 -3.48; Ir -2.28 3.78 0.90; N -3.13 1.65 2.80; Ti -2.70 -0.06 3.63; Ti 2.32 -1.42 3.68; Ir -0.92 4.30 -1.26; Ir 3.05 3.39 0.90; Ir 3.16 0.35 -3.47; Ir 1.74 4.24 -1.26; Ir 4.56 -0.45 -1.26; Ir 1.79 2.70 -3.48; N -1.80 -3.41 2.81; Ir 4.62 1.09 0.90; Ir -4.67 -1.19 0.90; Ti -1.85 2.89 3.69; N -4.01 -1.23 2.80; Ti 3.13 1.48 3.74; N 2.78 3.19 2.87; N 0.65 -0.98 5.02; N 3.97 -1.95 2.75; Ti 1.07 3.66 3.73; N -1.42 1.20 5.02; Ir -3.63 -1.98 -3.46; Ir -4.99 1.96 -1.27; Ir 0.40 -4.35 -3.49; N 1.49 1.94 5.07; N 4.81 0.98 2.87; Ir -3.65 2.72 -3.50; N -2.22 4.57 2.73; N -2.27 -1.69 5.04; Ir -3.67 4.33 -1.27; Ir 0.43 -1.21 -5.69; Ti -3.50 -2.92 3.71; Ir -0.92 1.16 -5.71; Ti 1.56 -4.36 3.73; Ir -2.30 -4.34 -3.48; Ir 4.52 -2.00 -3.48; Ir 1.80 1.14 -5.69; Ir -4.99 0.36 -3.49; N 3.57 -0.24 5.08; Ir -2.30 -1.20 -5.69; Ir -5.06 3.59 0.90; Ti -1.00 -0.49 6.19; N -0.17 -3.87 5.06; Ir 3.15 -4.35 -3.49; Ti -4.77 2.13 3.76; Ti 5.21 -0.74 3.72; N -0.59 4.10 5.04; Ti 1.91 0.23 6.26; N 2.75 -3.15 5.04; Ir 5.86 -2.77 -1.26; Ir 3.14 -1.22 -5.70; Ti -0.16 2.44 6.25; N -4.37 0.48 5.08; Ir 0.44 3.50 -5.72; Ir -0.94 -3.56 -5.70; Ti 4.43 -3.61 3.76; Ti 1.08 -2.70 6.23; Ir -3.65 1.15 -5.72; Ir 1.78 -3.56 -5.72; N -3.51 3.37 5.07; N -5.16 3.83 2.86; Ir -2.28 3.50 -5.72; Ti -3.06 1.69 6.24; Ti -1.85 -3.38 6.23; Ir 4.51 1.14 -5.69; Ir 3.15 3.50 -5.69; N 2.33 4.84 5.08; N 0.24 0.71 7.42; Ti -3.98 -1.20 6.23; Ti 2.73 3.15 6.29; Ti 3.97 -1.95 6.27; N -0.60 -2.19 7.40; Ir -6.37 2.71 -3.49; N 6.10 -4.06 2.73; Ir -6.43 4.30 -1.26; N -2.67 0.00 7.40; Ir 6.91 -3.74 0.92; N 2.33 -1.47 7.45; N 5.67 -2.41 5.05; Ti 4.83 0.97 6.29; Ir -0.95 -0.41 -7.92; Ti -2.25 4.57 6.26; Ir 5.87 -4.35 -3.48; Ir 1.75 -0.39 -7.90; Ir 4.51 -3.57 -5.71; Ir 0.44 1.97 -7.94; N -1.85 2.89 7.46; N 3.16 1.44 7.49; Ir 5.86 -1.21 -5.71; Ir -5.00 3.51 -5.69; N 1.06 3.62 7.46; Ir 0.40 -2.74 -7.93; Ir -2.29 1.92 -7.90; N -6.45 2.65 5.11; N -3.54 -2.89 7.41; Ir -2.29 -2.77 -7.94; Ir 3.19 1.95 -7.88; Ir -3.67 -0.45 -7.93; Ti 0.69 -1.07 8.75; Ti -6.80 4.34 3.76; Ti -1.39 1.16 8.76; Ir 3.11 -2.79 -7.93; Ti -5.16 3.84 6.29; Ir -0.92 4.28 -7.91; Ir 4.49 -0.47 -7.89; N -4.76 2.18 7.46; N 5.25 -0.72 7.45; Ti 1.48 1.84 8.83; Ti -2.27 -1.68 8.72; Ir 1.83 4.29 -7.93; N 4.41 -3.63 7.47; Ir -4.98 1.91 -7.92; Ti 3.65 -0.23 8.83; Ti -0.24 -3.88 8.79; Ti 6.06 -4.08 6.26; Ti -0.62 4.07 8.76; N -0.99 -0.56 9.64; Ti 2.77 -3.17 8.76; Ir -3.66 4.30 -7.91; Ti -4.30 0.56 8.77; N -3.93 5.06 7.46; Ir 7.22 -3.55 -5.71; N 1.92 0.11 9.73; Ti -3.52 3.40 8.77; N -0.16 2.37 9.76; N 1.05 -2.74 9.71; Ir 0.37 0.49 -10.15; Ir 5.86 -2.80 -7.93; Ti 2.23 4.85 8.77; N -3.01 1.70 9.71; Ir -0.96 -1.92 -10.12; N -1.93 -3.37 9.65; Ir -2.41 0.37 -10.12; Ir 1.73 -1.82 -10.13; Ir 3.15 0.37 -9.97; N -3.90 -1.15 9.65; Ir -0.95 2.74 -10.08; N 2.63 3.18 9.74; Ir 1.96 2.69 -10.12; Ti 5.69 -2.37 8.79; N 4.02 -1.91 9.77; Ir -3.70 -2.05 -10.12; N 4.94 1.03 9.74; Ir 0.50 -4.24 -10.13; Ir -6.35 4.31 -7.91; N -6.88 4.34 7.45; Ir -3.62 2.73 -10.08; N -2.27 4.58 9.93; Ir -2.22 -4.35 -10.12; Ir 4.43 -2.10 -10.15; Ti -6.52 2.70 8.85; Ir -5.12 0.24 -10.13; Ir 3.14 -4.36 -10.08; N -5.24 3.87 9.76; N 6.03 -4.04 9.71; Ir -6.22 2.72 -10.15; Ir 5.92 -4.45 -10.12"}, "notes_on_the_results": {"doubts": ["In PBEsol and RPBE, at the interface, there's no value. Another form or spin state lies over 0.05 eV below r²SCAN's lowest there, in those methods."]}, "run_times": ["relaxations with the learned potential PET-MAD, which propose the guest's sites, 3 runs (108 to 184 atoms): 92 to 1,188 s each on 16 vCPUs (AMD EPYC).", "r²SCAN relaxation, 4 runs (108 to 109 atoms): 135 to 284 s each on 8 vCPUs (AMD EPYC).", "r²SCAN single point, with a search for lower electronic states, in the DFT code, 2 runs (108 to 184 atoms): 302 to 1,855 s each on 16 vCPUs (AMD EPYC).", "r²SCAN single point, with a search for lower electronic states, in the DFT code (108 atoms): 52 s on one H100.", "PBEsol stresses of the perfect crystal, for its lattice, in the DFT code (1 atoms): 5 s on 16 vCPUs (AMD EPYC).", "PBEsol single point, with a search for lower electronic states, in the DFT code (108 atoms): 154 s on 16 vCPUs (AMD EPYC).", "PBEsol single point, with a search for lower electronic states, in the DFT code, 7 runs (108 to 185 atoms): 21 to 62 s each on one H200.", "RPBE stresses of the perfect crystal, for its lattice, in the DFT code (1 atoms): 5 s on 16 vCPUs (AMD EPYC).", "RPBE single point, with a search for lower electronic states, in the DFT code (108 atoms): 244 s on 16 vCPUs (Intel Xeon).", "RPBE single point, with a search for lower electronic states, in the DFT code, 7 runs (108 to 185 atoms): 22 to 44 s each on one H200.", "r²SCAN relaxation, 9 runs (184 to 185 atoms): 456 to 890 s each on 16 vCPUs (AMD EPYC, Intel Xeon).", "r²SCAN relaxation, 9 runs (184 to 185 atoms): 17 to 35 s each on one H200.", "r²SCAN single point, with a search for lower electronic states, in the DFT code, 11 runs (184 to 185 atoms): 52 to 96 s each on one H200.", "r²SCAN relaxation, 2 runs (184 to 185 atoms): 30 to 31 s each on one H100."]}